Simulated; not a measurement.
{"formula": "Pb3TiO5", "space_group": "P2_1", "property": "spontaneous polarisation and its reversal", "method": {"name": "r²SCAN, by the Berry phase along a path from a relaxed non-polar structure, at 0 K", "program": "The DFT code, with our own scripts for that structure, the path, the branch and the barrier", "known_error": "No measurement tests this route's polarisation, but those of 22 ferroelectric phases were typically 28% from the measured ones in our tests."}, "notes": ["The polarisation by this route is the change from the reference, a non-polar structure halfway to the reversed crystal, on the one branch that the Berry phase follows over 10 points of a path from there to the crystal, which are interpolated and not relaxed. It is the charge that this route carries, and one that moves other atoms, or turns whole molecules, can give another size or the opposite sign.", "The reference was relaxed with its symmetry held, and is given with its own axes, origin and order of sites.", "The reference is the top of the path. Another route could be easier.", "Of six far references that were found, DFT was given only the two that a learned potential, PET-OMat, chose after relaxing each itself. No value here is the potential's.", "The search can miss a real ferroelectric, as in our tests it did NaNO₂, which reverses by turning its groups.", "Where a cation has a lone pair, as Pb, Bi and Sn can, r²SCAN can greatly overstate the polar distortion, as it did in PbTiO₃ and Sn₂P₂S₆.", "The values leave out spin–orbit coupling.", "The remaining notes are on the crystal's structure and ground state.", "In a wide-gap oxide of Ti, V, Nb, Ta, Mo or W, the gap in r²SCAN is typically 0 to 15% below the measured edge of absorption, by our tests.", "With spin–orbit coupling a gap in r²SCAN is usually too narrow, so it needn't be nearer the real one than the gap without."], "caution": "Some of these results are doubtful; see the notes after them.", "values": {"spontaneous_polarisation_μC_per_cm2": null, "switching_barrier_upper_bound_meV_per_atom": 64.9, "polar_well_depth_upper_bound_meV_per_atom": 64.9, "ideal_switching_field_upper_bound_MV_per_cm": null, "polarisation_by_this_route_μC_per_cm2": 5.0, "its_components_along_the_axes_μC_per_cm2": {"b": -5.0}, "quanta_between_branches_μC_per_cm2": {"b": 52.1}, "shifts_along_the_polarisation_Å": {"Pb1": 0.18, "Pb2": -0.03, "Pb3": 0.02, "Ti": -0.12, "O1": 0.66, "O2": -0.86, "O3": 0.43, "O4": -0.48, "O5": 0.25}, "reference_band_gap_eV": 2.39, "reference_energy_above_the_crystal_meV_per_atom": 64.9, "reference_structure": {"space_group": "C222_1", "cell": {"a": 7.355, "b": 8.14, "c": 10.314}, "sites": [["Pb", "4a", 0.0667, 0, 0], ["Pb", "8c", 0.2411, 0.2533, 0.2507], ["Ti", "4a", 0.513, 0, 0], ["O", "4b", 0, 0.8888, 0.25], ["O", "8c", 0.1484, 0.474, 0.6322], ["O", "8c", 0.1494, 0.3172, 0.0336]]}}, "structure": {"cell": {"a": 5.459, "b": 10.56, "c": 5.65, "beta": 93.63}, "sites": [["Pb", "2a", 0.0222, 0, 0.0096], ["Pb", "2a", 0.0091, 0.2711, 0.5024], ["Pb", "2a", 0.4727, 0.5167, 0.5488], ["Ti", "2a", 0.4714, 0.2793, 0.0465], ["O", "2a", 0.1436, 0.9558, 0.3947], ["O", "2a", 0.2014, 0.8154, 0.9011], ["O", "2a", 0.3266, 0.3598, 0.7862], ["O", "2a", 0.3191, 0.3471, 0.2959], ["O", "2a", 0.4117, 0.1117, 0.0399]], "relaxed_in": "r²SCAN", "starting_structure": "a calculated one from the Open Quantum Materials Database"}, "ground_state": {"method": "r²SCAN", "program": "dft", "energy_above_hull_meV_per_atom": 32, "magnetic_order": "none"}, "notes_on_the_results": {"notes": ["The polarisation is given as this route's and not as the crystal's, since only long routes were found, and those can differ widely in the charge that they carry.", "The shifts of the crystal's sites run from the reference to the crystal, and are measured from the mean of the O atoms. The largest shift in any direction is 1.16 Å, of O.", "No switching field is given, since that needs a clear barrier, and a polarisation that is sizeable and grows steadily all along the path.", "The path has a gap at every point that was calculated.", "Another reference, in space group C222_1, lies 64.9 meV per atom above the crystal, so the polar well is at most that deep. Its unrelaxed path's barrier is 118 meV per atom. It gives the same polarisation.", "The search found only far references, which take a large shear, or a shift of over 1.2 Å for some atom or 0.56 Å as a root mean square. A real crystal may well not switch by so long a route."]}, "run_times": {"this_property": ["The learned potential PET-OMat, screening of polarisation-switching paths (18 atoms, 6 paths): 29 s on 4 vCPUs (AMD EPYC).", "r²SCAN relaxation, 3 runs (18 atoms): from 13 s (36 k-points, 2 steps) to 41 s (32 k-points, 12 steps) on 4 vCPUs (AMD EPYC), summing to 76 s.", "r²SCAN single point, 2 runs (18 atoms, 144 k-points): 21 to 29 s each on 4 vCPUs (AMD EPYC).", "r²SCAN single point with band energies, 2 runs (18 atoms, 36 k-points): 12 s (bands at 58 k-points) and 14 s (bands at 59 k-points) on 16 vCPUs (AMD EPYC).", "r²SCAN single point with band energies, 2 runs (18 atoms, 36 k-points, bands at 12 k-points): 14 to 15 s each on 4 vCPUs (AMD EPYC).", "r²SCAN single point with Berry-phase polarisation, 2 runs (18 atoms, 144 k-points): 84 to 88 s each on 4 vCPUs (AMD EPYC).", "r²SCAN single point with Berry-phase polarisation, 18 runs (18 atoms, 144 k-points): 50 to 69 s each on 16 vCPUs (AMD EPYC), summing to 17 min.", "Together these used 5.1 vCPU-hours."]}}